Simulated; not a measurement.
{"formula": "C14H10IN3O2", "space_group": "P-1", "property": "electric field gradients and quadrupole couplings", "method": {"name": "r²SCAN+rVV10", "program": "dft", "known_error": "In our tests on 74 crystals, 83 quadrupole couplings of various elements lay typically 10% from the measured ones, and within 25% four times in five, though small ones can be far off."}, "notes": ["The gradients are for atoms at rest. Vzz is the tensor's principal value of largest size. A coupling is the size of eQVzz/h, for the isotope's tabulated quadrupole moment Q (Stone, IAEA, INDC(NDS)-0833, 2021). A site's number counts its element's sites in the structure's order.", "Spin–orbit coupling is left out, which can move the gradients at and beside I. In our tests it moved some heavy elements' by next to nothing, and Bi's in Bi₂Se₃ by over half.", "Our tests had no ²H, and no ¹⁴N in a molecule. Where water or a CH₃, NH₃ or NH₄ group turns, a measured coupling is an average, and can be far smaller.", "The remaining notes are on the crystal's structure and ground state.", "In a crystal of molecules, the gap in r²SCAN+rVV10 was typically 35 to 45% narrower than by G₀W₀ in our tests."], "values": {"sites": {"C1": {"Vzz_1e21_V_per_m2": 3.19, "asymmetry": 0.24}, "C2": {"Vzz_1e21_V_per_m2": 2.16, "asymmetry": 0.23}, "C3": {"Vzz_1e21_V_per_m2": 3.55, "asymmetry": 0.15}, "C4": {"Vzz_1e21_V_per_m2": 3.2, "asymmetry": 0.07}, "C5": {"Vzz_1e21_V_per_m2": -3.05, "asymmetry": 0.31}, "C6": {"Vzz_1e21_V_per_m2": 3.46, "asymmetry": 0.26}, "C7": {"Vzz_1e21_V_per_m2": 3.05, "asymmetry": 0.02}, "C8": {"Vzz_1e21_V_per_m2": 3.15, "asymmetry": 0.15}, "C9": {"Vzz_1e21_V_per_m2": 2.82, "asymmetry": 0.27}, "C10": {"Vzz_1e21_V_per_m2": -3.09, "asymmetry": 0.69}, "C11": {"Vzz_1e21_V_per_m2": 3.61, "asymmetry": 0.11}, "C12": {"Vzz_1e21_V_per_m2": 3.51, "asymmetry": 0.26}, "C13": {"Vzz_1e21_V_per_m2": 3.27, "asymmetry": 0.18}, "C14": {"Vzz_1e21_V_per_m2": 2.49, "asymmetry": 0.28}, "H1": {"Vzz_1e21_V_per_m2": 2.88, "asymmetry": 0.06, "isotope": "2H", "quadrupole_coupling_size_MHz": 0.199, "highest_NQR_line_MHz": 0.152}, "H2": {"Vzz_1e21_V_per_m2": 2.66, "asymmetry": 0.06, "isotope": "2H", "quadrupole_coupling_size_MHz": 0.184, "highest_NQR_line_MHz": 0.14}, "H3": {"Vzz_1e21_V_per_m2": 2.91, "asymmetry": 0.04, "isotope": "2H", "quadrupole_coupling_size_MHz": 0.201, "highest_NQR_line_MHz": 0.153}, "H4": {"Vzz_1e21_V_per_m2": 2.76, "asymmetry": 0.07, "isotope": "2H", "quadrupole_coupling_size_MHz": 0.191, "highest_NQR_line_MHz": 0.146}, "H5": {"Vzz_1e21_V_per_m2": 2.92, "asymmetry": 0.07, "isotope": "2H", "quadrupole_coupling_size_MHz": 0.202, "highest_NQR_line_MHz": 0.155}, "H6": {"Vzz_1e21_V_per_m2": 2.79, "asymmetry": 0.07, "isotope": "2H", "quadrupole_coupling_size_MHz": 0.193, "highest_NQR_line_MHz": 0.148}, "H7": {"Vzz_1e21_V_per_m2": 2.87, "asymmetry": 0.05, "isotope": "2H", "quadrupole_coupling_size_MHz": 0.199, "highest_NQR_line_MHz": 0.151}, "H8": {"Vzz_1e21_V_per_m2": 2.82, "asymmetry": 0.08, "isotope": "2H", "quadrupole_coupling_size_MHz": 0.195, "highest_NQR_line_MHz": 0.15}, "H9": {"Vzz_1e21_V_per_m2": 2.7, "asymmetry": 0.06, "isotope": "2H", "quadrupole_coupling_size_MHz": 0.187, "highest_NQR_line_MHz": 0.143}, "H10": {"Vzz_1e21_V_per_m2": 2.84, "asymmetry": 0.03, "isotope": "2H", "quadrupole_coupling_size_MHz": 0.196, "highest_NQR_line_MHz": 0.149}, "O1": {"Vzz_1e21_V_per_m2": -22.1, "asymmetry": 0.68, "isotope": "17O", "quadrupole_coupling_size_MHz": 13.7, "highest_NQR_line_MHz": 3.82}, "O2": {"Vzz_1e21_V_per_m2": -22.3, "asymmetry": 0.64, "isotope": "17O", "quadrupole_coupling_size_MHz": 13.8, "highest_NQR_line_MHz": 3.88}, "N1": {"Vzz_1e21_V_per_m2": -10.0, "asymmetry": 0.16, "isotope": "14N", "quadrupole_coupling_size_MHz": 4.95, "highest_NQR_line_MHz": 3.91}, "N2": {"Vzz_1e21_V_per_m2": -2.55, "asymmetry": 0.04, "isotope": "14N", "quadrupole_coupling_size_MHz": 1.26, "highest_NQR_line_MHz": 0.958}, "N3": {"Vzz_1e21_V_per_m2": -9.92, "asymmetry": 0.1, "isotope": "14N", "quadrupole_coupling_size_MHz": 4.9, "highest_NQR_line_MHz": 3.79}, "I": {"Vzz_1e21_V_per_m2": 109, "asymmetry": 0.13, "Vzz_axis": "towards a neighbouring C", "isotope": "127I", "quadrupole_coupling_size_MHz": 1816, "highest_NQR_line_MHz": 543}}}, "structure": {"cell": {"a": 7.084, "b": 7.223, "c": 13.669, "alpha": 97.86, "beta": 99.88, "gamma": 106.98}, "sites": [["C", "2i", 0.0355, 0.0753, 0.2578], ["C", "2i", 0.0416, 0.2134, 0.1943], ["C", "2i", 0.0787, 0.8498, 0.9087], ["C", "2i", 0.147, 0.1283, 0.3565], ["C", "2i", 0.1663, 0.4089, 0.2346], ["C", "2i", 0.2058, 0.5455, 0.6292], ["C", "2i", 0.2149, 0.4217, 0.6974], ["C", "2i", 0.2671, 0.3242, 0.3949], ["C", "2i", 0.2769, 0.4651, 0.3344], ["C", "2i", 0.313, 0.7458, 0.6617], ["C", "2i", 0.3285, 0.4976, 0.7958], ["C", "2i", 0.4302, 0.8255, 0.7586], ["C", "2i", 0.4383, 0.2297, 0.0705], ["C", "2i", 0.4395, 0.6994, 0.8269], ["H", "2i", 0.0589, 0.0754, 0.7748], ["H", "2i", 0.0548, 0.7465, 0.9602], ["H", "2i", 0.1167, 0.4885, 0.5528], ["H", "2i", 0.1441, 0.0193, 0.4038], ["H", "2i", 0.1324, 0.2657, 0.6729], ["H", "2i", 0.3335, 0.3997, 0.8491], ["H", "2i", 0.3548, 0.3664, 0.4724], ["H", "2i", 0.3702, 0.6172, 0.3643], ["H", "2i", 0.4549, 0.3331, 0.0186], ["H", "2i", 0.4892, 0.0179, 0.2191], ["O", "2i", 0.2047, 0.7993, 0.5025], ["O", "2i", 0.3832, 0.0544, 0.6194], ["N", "2i", 0.212, 0.0226, 0.9394], ["N", "2i", 0.3, 0.8761, 0.5897], ["N", "2i", 0.3113, 0.0539, 0.0396], ["I", "2i", 0.1959, 0.6325, 0.1481]], "relaxed_in": "r²SCAN+rVV10", "starting_structure": "a measured one from the Crystallography Open Database"}, "ground_state": {"method": "r²SCAN+rVV10", "program": "dft", "energy_above_hull_meV_per_atom": 423, "magnetic_order": "none"}, "notes_on_the_results": {"notes": ["By Löwdin's projections, I's p orbital along the axis of Vzz holds 1.10 electrons, and the two across it 1.93 each on average. These counts move charge from anions to cations, so they compare only between sites with like neighbours, and to about 0.03 electron. In our tests such counts followed large changes of a gradient, but not always those of about 10%."]}, "run_times": {"this_property": ["r²SCAN+rVV10 single point with electric field gradients (60 atoms, 80 k-points): 19 s on 16 vCPUs (AMD EPYC).", "r²SCAN+rVV10 single point (60 atoms, 80 k-points): 40 s on 16 vCPUs (AMD EPYC).", "Together these used 16 vCPU-minutes."]}}